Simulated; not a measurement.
{"formula": "SrBi2O4", "space_group": "I4_1", "property": "refractive index and optical absorption", "method": {"name": "r²SCAN by independent particles, moved to HSE06's gap, without excitons, local fields, phonons or spin–orbit coupling", "program": "dft", "known_error": "In our tests on 54 crystals with direct gaps over 1.2 eV, it missed the refractive index measured below the gap by 3% on average, while Abbe numbers were about a quarter too high, and absorption near the edge was often only half the measured."}, "notes": ["If p, d or f levels of Bi form a band edge, spin–orbit coupling mixes them, which can brighten a weak or forbidden transition, though not one that parity forbids, and can shrink the spread between polarisations.", "The onsets share the error of HSE06's gap. In our tests on 56 compounds of Tl, Pb or Bi, HSE06 without spin–orbit coupling missed the measured gap by 0.5 eV on average, and was usually too wide.", "Coordinates of k are in the reciprocal axes of the conventional cell.", "The remaining notes are on the crystal's structure and ground state.", "With spin–orbit coupling a gap in r²SCAN is usually too narrow, so it needn't be nearer the real one than the gap without."], "caution": "Some of these results are doubtful; see the notes after them.", "structure": {"cell": {"a": 6.901, "c": 11.013}, "sites": [["Sr", "4a", 0, 0, 0], ["Bi", "8b", 0.0454, 0.2527, 0.621], ["O", "8b", -0.0065, 0.295, 0.862], ["O", "8b", 0.142, 0.3278, 0.4376]], "relaxed_in": "r²SCAN", "starting_structure": "a calculated one from the Alexandria database"}, "values": {"refractive_index_at_long_wavelengths": 2.15, "electronic_permittivity": 4.62, "refractive_index_at_589_nm": 2.24, "refractive_index_at_589_nm_by_polarisation": {"across c": 2.26, "along c": 2.2}, "birefringence_at_long_wavelengths": 0.038, "birefringence_at_589_nm": 0.053, "abbe_number": 17, "onset_of_direct_absorption_at_1_per_μm_eV": 3.72, "onset_above_band_gap_eV": 0.21, "onset_of_direct_absorption_at_10_per_μm_eV": 3.89, "direct_absorption_at_589_nm_per_μm": 0, "efficiency_of_an_ideal_solar_cell_0.5_μm_thick_by_direct_absorption_percent": 0.7}, "ground_state": {"method": "r²SCAN", "program": "dft", "energy_above_hull_meV_per_atom": 113, "magnetic_order": "none"}, "notes_on_the_results": {"notes": ["Every transition is moved up by 0.69 eV, which makes the least direct gap 3.53 eV, as in HSE06. The band gap in HSE06 is 3.50 eV, and without phonons nothing is absorbed between the two.", "The transition across r²SCAN's least direct gap, at the zone-boundary point k = (0.5, 0, 0.5), is forbidden or nearly so: its Kane energy 2|p|²/m is under 0.01 eV. The first transition at that point whose mean Kane energy is 1 eV or more lies 1.51 eV higher.", "Some polarisation reaches 1 per μm at 3.68 eV, and at 3.80 eV all of them do, a spread of 0.12 eV. By axis, it is first reached at 3.68 eV across c and 3.80 eV along c.", "Up to 11 eV, the mean ε₂, smoothed, has peaks of 5.9 at 5.7 eV and 5.7 at 7.5 eV.", "Spin–orbit coupling, which is left out, narrows the least direct gap by 0.18 eV, and may move the onsets by as much.", "The remaining notes are on the crystal's structure and ground state.", "The crystal's relaxation moved far from the starting structure.", "The crystal lies 113 meV per atom above another structure of this formula, one from the Materials Project in space group C2/m.", "Without spin–orbit coupling, a wide gap in r²SCAN of an oxide of Bi is typically within about 10% of the measured edge of absorption."]}, "run_times": {"this_property": ["HSE06 single point with band energies (14 atoms, 32 k-points, bands at 3 k-points): 42 s on 16 vCPUs (AMD EPYC).", "r²SCAN single point with independent-particle optics, 2 runs (14 atoms, 4×4×4 k-mesh): 17 s (1 k-point for the optics, 35 empty bands) and 3.0 min (62 empty bands) on 4 vCPUs (AMD EPYC).", "Together these used 24 vCPU-minutes."]}}